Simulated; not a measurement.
{"formula": "Ba2Sm2Fe4O11", "space_group": "Cmmm", "property": "electronic permittivity and Born charges", "method": {"name": "HSE06 perturbation theory, with the ions held, on the structure from r²SCAN+U (U = 2.5 eV on Fe), in its magnetic order", "program": "our DFT code", "known_error": "In our tests of HSE06 on 15 magnetic insulators, beside four in which it gave no value or didn't finish, the electronic permittivity was typically 6% from the measured one, and no crystal's mean error was much over 10%, except in two compounds of Eu, whose values were 20 and 51% too high, but no tested crystal had 4f in the core."}, "notes": ["The indices and the reflectance, at normal incidence, hold well below the gap and above the vibrations, and the polarisability is by Clausius and Mossotti's relation. A single permittivity is a mean over directions, and the single index and the reflectance follow from the mean electronic permittivity. The principal indices are listed lowest first, and the birefringence is their spread.", "Tensors have x along a and y in the plane of a and b, and a Born tensor is that of the atom at its site's listed position, with a row for each direction of the field. An element's sites are numbered in the structure's order.", "The structure's stability wasn't tested in HSE06.", "The remaining notes are on the crystal's structure and ground state.", "A measured crystal that otherwise matches it is reported with a distortion to a lower symmetry, which the calculated one lacks.", "Sm is calculated as trivalent, with its 4f electrons held in the core, so their moment and levels are left out. Its PAW file is pslibrary's, regenerated with an added f projector that was set by agreement with VASP.", "Sm's empty 4f level may really lie below the conduction band, and narrow the gap.", "In our tests on oxides, the gap in r²SCAN with a U missed measured ones by 0.5 eV on average, and was about as often too wide as too narrow.", "r²SCAN+U can choose the wrong magnetic order, or give one to a crystal that really has none."], "values": {"electronic_permittivity": 5.11, "refractive_index": 2.26, "principal_refractive_indices": [2.234, 2.264, 2.284], "birefringence": 0.05, "reflectance_below_the_gap": 0.149, "electronic_polarisability_Å3_per_formula_unit": 33.1, "electronic_permittivity_tensor": [[5.12, 0, 0], [0, 4.99, 0], [0, 0, 5.22]], "born_charges_e": [{"site": "Ba", "mean": 2.79, "tensor": [[2.86, -0.07, 0], [-0.13, 2.72, 0], [0, 0, 2.78]]}, {"site": "Sm", "mean": 4.07, "tensor": [[3.95, 0, 0], [0, 4.21, 0], [0, 0, 4.07]]}, {"site": "Fe1", "mean": 3.51, "tensor": [[4.12, 0, 0], [0, 2.5, 0], [0, 0, 3.91]]}, {"site": "Fe2", "mean": 4.16, "tensor": [[3.93, 0, 0], [0, 4.26, 0], [0, 0, 4.3]]}, {"site": "O1", "mean": -2.75, "tensor": [[-2.28, 0, 0], [0, -3.59, 0], [0, 0, -2.38]]}, {"site": "O2", "mean": -2.56, "tensor": [[-2.34, 0, 0], [0, -1.88, 0], [0, 0, -3.45]]}, {"site": "O3", "mean": -2.77, "tensor": [[-2.26, 0, 0], [0, -2.27, 0], [0, 0, -3.77]]}, {"site": "O4", "mean": -2.52, "tensor": [[-2.02, 0, 0], [0, -3.58, 0], [0, 0, -1.96]]}, {"site": "O5", "mean": -2.66, "tensor": [[-3.54, 0.12, 0], [0.46, -2.08, 0], [0, 0, -2.35]]}]}, "structure": {"cell": {"a": 7.964, "b": 15.509, "c": 3.887}, "sites": [["Ba", "4e", 0.25, 0.25, 0], ["Sm", "4g", 0.2711, 0, 0], ["Fe", "4j", 0, 0.1235, 0.5], ["Fe", "4j", 0, 0.3765, 0.5], ["O", "2c", 0.5, 0, 0.5], ["O", "4i", 0, 0.0905, 0], ["O", "4i", 0, 0.3831, 0], ["O", "4j", 0, 0.2469, 0.5], ["O", "8q", 0.2413, 0.1037, 0.5]], "relaxed_in": "r²SCAN+U (U = 2.5 eV on Fe)", "starting_structure": "a measured one from the Crystallography Open Database"}, "ground_state": {"method": "r²SCAN+U", "program": "our DFT code", "energy_above_hull_meV_per_atom": 19, "magnetic_order_without_4f_moments": "antiferromagnetic"}, "notes_on_the_results": {"notes": ["The remaining notes are on the crystal's structure and ground state.", "The crystal's relaxation began in space group Pmna with 38 atoms in the primitive cell, and ended within 0.03 Å of the higher symmetry of space group Cmmm."]}, "run_times": {"this_property": ["Our DFT code, HSE06 single point (38 atoms, 16 k-points, spin-polarised): 13 min on 16 vCPUs (Intel Xeon).", "Our DFT code, HSE06 DFPT permittivity and Born charges with their ground state (38 atoms, 16 k-points, spin-polarised): 47 min on 32 vCPUs (Intel Xeon).", "Together these used 29 vCPU-hours."]}}